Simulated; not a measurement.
{"property": "migration barrier of a dopant or an impurity", "host": "SnO2", "host_structure": "rutile", "guest": "Mn", "defect": "interstitial Mn", "charge": 3, "unpaired_electrons": 4, "choice_of_charge": "A rough first look in r²SCAN tried the charges +3, +2, +1 and 0, and set aside +1 and 0, for which it had no lowest form that held its carriers. This one was taken as the lowest of the rest over part of the gap. It needn't be the stable one at a given Fermi level.", "definition": "The highest point of the lowest path that was found on which the guest can travel without end in at least one direction, counted from the defect's lowest form (a form is a relaxed local minimum), at a fixed charge and spin. As for diffusion in equilibrium, the path needn't pass through that form, though a guest that starts there has to get out of it first. The guest may take a host atom's site while that atom stays beside it (within 3.3 Å for the lowest form, unless the path has a lower one, and about 4.7 Å on the way, or 0.3 Å more in the larger cell). It leaves out the energy to form the defect, and any trapping at others.", "method": "Plane-wave PAW DFT in our DFT code, on the host's r²SCAN lattice, with the supercell fixed and all atoms free. Forms were relaxed from many starts and joined by climbing-image elastic bands, in r²SCAN at 420 eV, in 72 sites with one mean-value k-point. The search then went on from its low forms and hops in 270 sites with one mean-value k-point. In all it took 109 relaxations and 60 bands in r²SCAN. r²SCAN's barrier is from single points on the deciding structures, at 520 eV with 2×2×2 k-points. HSE06's adds to each of those the change from r²SCAN to HSE06 in the 72-site cell, where both relaxed the forms and the bands. HSE06 had no search of its own. The number of unpaired electrons was held, and a path on which it changes could be lower. A charged cell has a uniform background, and no correction, which would nearly cancel in a barrier. There is no zero-point, thermal, spin–orbit or added dispersion term.", "known_errors": "Against measured barriers of interstitials, r²SCAN missed 13 in covalent semiconductors, mostly silicon, by 0.11 eV on average (at worst 0.75 too low); 5 of H, Li and He in TiO₂, SnO₂ and In₂O₃ by 0.42 eV on average (at worst 1.15 too low); and 10 loosely measured ones, most in nitrides, by 0.43 eV on average (at worst 1.15 too low). HSE06 did about as well. None was of a halogen or in HfO₂, ZrO₂ or Al₂O₃, and a measured barrier can include trapping or be along a harder direction. The search can miss a lower form or path. A second one, with other random starts and twice the effort, moved 3 of 97 barriers by over 0.1 eV. VASP, on the same structures, came within 0.02 eV of 18 r²SCAN barriers of closed-shell defects in hosts with a gap, on average, and 0.11 at worst.", "migration_barrier_eV": {"r2SCAN": 0.65, "HSE06": 0.64}, "r2SCAN_barrier_is_for_travel": "along [0 0 1]", "directions": {"about": "These are r²SCAN's as relaxed, and those by extent count from form A. Directions and planes are in the conventional cell, and stand for their equivalents, which together may span more dimensions than one path does. All but the lowest had a lighter search, and so are upper bounds.", "r2SCAN_barriers_by_extent_of_travel_eV": {"along [0 0 1]": 0.65, "in all three dimensions": 1.83}}, "path": {"about": "Structures and energies here are r²SCAN's as relaxed, before the final single points, and energies count from form A. A letter stands for all of a form's copies by symmetry, and a hop may be taken either way. Up to five of the lowest forms are listed, with those on the path. Other atoms than those named may lie well off their sites.", "forms": {"A": {"r2SCAN_energy_eV": 0.0, "is": "Mn between the sites. Nearest to the guest are 2 O at 1.83 Å and 4 O at 2.11 Å."}}, "hops": [{"hop": 1, "between": ["A", "A"], "largest_moves": "Mn by 1.6 Å", "r2SCAN_energies_along_it_eV": [0.0, 0.3, 0.65, 0.3, 0.0], "is_the_highest": true}], "a_sequence_of_hops_that_repeats": [1], "at_the_highest_saddle": "Nearest to the guest are 4 O at 1.87 Å."}, "other_spins_with_energies_over_this_lowest_form": [{"unpaired_electrons": 2, "lowest_form_eV": {"r2SCAN_in_the_smaller_cell": 0.61}, "top_of_its_path_eV": {"r2SCAN_in_the_smaller_cell": 1.89}}], "r2SCAN_as_relaxed_by_sites_in_the_supercell_eV": {"72": 0.66, "270": 0.65, "72, for the larger cell's form and saddle": 0.65}, "structures": {"about": "The cells are the host's r²SCAN ones. The atoms are those within 4.5 Å of the guest, in Å from it, as r²SCAN relaxed them. The saddle needn't lie beside the lowest form.", "space_group": "P4_2/mnm (136)", "conventional_cell_ang": [[4.76, 0.0, 0.0], [0.0, 4.76, 0.0], [0.0, 0.0, 3.2]], "supercell_ang": [[14.28, 0.0, 0.0], [0.0, 14.28, 0.0], [0.0, 0.0, 16.002]], "lowest_form": ["Mn 0.00 0.00 0.00", "O -1.01 -1.53 0.00", "O 1.01 1.53 0.00", "O 1.33 -0.81 -1.42", "O -1.33 0.81 1.43", "O -1.33 0.81 -1.43", "O 1.33 -0.81 1.43", "Sn 2.73 0.04 0.00", "Sn -2.73 -0.04 0.00", "Sn 0.02 -2.53 1.65", "Sn -0.02 2.53 1.65", "Sn 0.02 -2.53 -1.65", "Sn -0.02 2.53 -1.65", "O -0.93 3.31 0.00", "O 0.93 -3.31 0.00", "O 0.89 1.47 3.16", "O -0.89 -1.47 3.16", "O 0.89 1.47 -3.16", "O -0.89 -1.47 -3.16", "O 3.34 0.94 -1.65", "O -3.34 -0.94 1.65", "O -3.34 -0.94 -1.65", "O 3.34 0.94 1.65", "Sn -2.35 -0.01 3.21", "Sn 2.35 0.01 -3.21", "Sn 2.35 0.01 3.21", "Sn -2.35 -0.01 -3.21", "O -3.90 1.53 0.00", "O 3.90 -1.53 0.00", "O -1.47 -3.88 1.59", "O 1.47 3.88 -1.59", "O 1.47 3.88 1.59", "O -1.47 -3.88 -1.59"], "highest_saddle": ["Mn 0.00 0.00 0.00", "O 1.47 -0.95 0.65", "O 0.95 1.47 -0.65", "O -1.47 0.95 0.65", "O -0.95 -1.47 -0.65", "Sn -2.69 -0.02 -0.86", "Sn -0.02 2.69 0.86", "Sn 0.02 -2.69 0.86", "Sn 2.69 0.02 -0.86", "O -0.85 -1.43 2.29", "O 0.85 1.43 2.29", "O -1.43 0.85 -2.29", "O 1.43 -0.85 -2.29", "Sn -2.41 -0.03 2.41", "Sn 2.41 0.03 2.42", "Sn -0.03 2.41 -2.42", "Sn 0.03 -2.41 -2.42", "O -3.33 -0.93 0.81", "O -0.92 3.33 -0.81", "O 3.33 0.93 0.81", "O 0.93 -3.33 -0.81", "O -0.98 3.32 2.47", "O 0.98 -3.32 2.47", "O -3.32 -0.98 -2.47", "O 3.32 0.98 -2.47", "O 1.51 3.92 0.81", "O -3.92 1.51 -0.81", "O -1.51 -3.92 0.81", "O 3.92 -1.51 -0.81", "O 1.44 -0.89 3.97", "O -1.44 0.89 3.97", "O 0.89 1.44 -3.97", "O -0.89 -1.44 -3.97"]}, "warnings_in_any_run_including_those_set_aside": {"cutoff_below_recommended": "The cutoff of 420 eV is below the recommended 500 eV.", "changed_orbitals": "An atom's p, d or f electrons moved to other orbitals or atoms between two SCF runs.", "changed_spin": "The magnetic moment of an atom or the cell changed by 0.4 Bohr magnetons between two SCF runs.", "neb_electronic_states": "The barrier may be based on energies from two different electronic states.", "neb_end_point": "The last end point has a residual force of 0.0801 eV/Å, so the barrier from this end point is underestimated.", "band_order_not_read": "Two electronic states cross at the path's highest point."}, "run_times": ["a first look at one charge, with several r²SCAN relaxations side by side, in our DFT code (73 atoms): 498 s on 16 vCPUs (AMD EPYC).", "a stretch of the search, which is many r²SCAN relaxations and elastic bands, in our DFT code, 4 runs (73 atoms): 4,337 to 8,446 s each on 16 vCPUs (AMD EPYC, Intel Xeon).", "r²SCAN single point, in our DFT code, 8 runs (73 atoms): 15 to 51 s each on 16 vCPUs (AMD EPYC, Intel Xeon).", "a stretch of the search, which is many r²SCAN relaxations and elastic bands, in our DFT code (271 atoms): 4,003 s on 32 vCPUs (AMD EPYC).", "r²SCAN single point, at the higher cutoff and on the finer mesh, in our DFT code, 2 runs (271 atoms): 758 to 800 s each on 16 vCPUs (AMD EPYC).", "relaxations in r²SCAN and then in HSE06, in our DFT code (73 atoms): 152 s on 16 vCPUs (AMD EPYC).", "elastic bands in r²SCAN and then in HSE06, with their ends' relaxations, in our DFT code (73 atoms): 361 s on 16 vCPUs (AMD EPYC).", "HSE06 single point, in our DFT code (73 atoms): 87 s on 16 vCPUs (AMD EPYC)."]}